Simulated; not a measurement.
{"material": "Y(0001) on Li₃PO₄(010) (lithiophosphate structure)", "family": "metal films on ceramics with which they would react", "design": {"metal": "Y(0001)", "substrate": "Li3PO4(010)"}, "interface": "Y(0001) on Li₃PO₄(010) (lithiophosphate structure)", "metal_structure": "hcp", "model": "A clean film on a clean face, at 0 K. It is strained to a common cell with at least six of its atoms to a layer, and never to a smaller one or a multiple of that, even where the two lattices match, so it usually meets the face at many different sites. The work of adhesion is the work to part them, or twice the metal's surface energy if that is less. The contact angle follows from it by the Young–Dupré equation.", "method": "r²SCAN+rVV10 with PAW at 450 eV, in the DFT code. The learned potential PET-MAD searched for the face's reconstruction and the film's placing, and DFT relaxed the lowest that it found, with the ceramic's lower half held and the film's outer layers rigid. There is no dipole correction. Each material's crystal and surface energy, and an insulator's band edges, were calculated once beforehand, and aren't among this design's timed runs.", "check_against_measurements": {"summary": "This method failed its check. On 45 pairs that would react, changes in the work of adhesion were 1.3 J/m² from those of liquid drops, mostly read at second hand, where 0.45 was allowed and predicting none gives 0.94. Under half of the large changes had the right sign. The drops' works were divided by 0.78, for temperature. A real drop lies on the products of its reaction, while this film lies on the unreacted crystal. The angle was not scored, and the height and any barrier are unchecked.", "properties": {}}, "known_limit": "The work to part is the strained film's, while the metal's surface energy is the unstrained one. The contact angle, the cap on the work of adhesion and any interface energy therefore mix the two, and may be biased where the strain changes the film's area by over 5%, as it does in this cell. The size of that bias wasn't calculated.", "work_of_adhesion_J_per_m2": 0.78, "work_to_part_J_per_m2": 0.78, "work_to_part_before_sides_relax_J_per_m2": 1.06, "work_to_part_by_PET_MAD_J_per_m2": 0.64, "given_back_as_sides_relax_J_per_m2": {"film": 0.13, "ceramic": 0.14}, "contact_angle_degrees": 111, "metal_surface_energy_J_per_m2": 1.21, "ceramic_surface_energy_mean_of_both_faces_J_per_m2": 0.69, "first_layer_above_highest_ceramic_atom_angstrom": 2.63, "first_layer_to_nearest_ceramic_atom": {"Y–Li": {"least_angstrom": 2.97, "mean_angstrom": 3.19, "film_atoms": 8, "film_atoms_near_the_least": 8, "near_means_within_angstrom": 0.35}, "Y–O": {"least_angstrom": 2.37, "mean_angstrom": 3.01, "film_atoms": 8, "film_atoms_near_the_least": 5, "near_means_within_angstrom": 0.35}, "Y–P": {"least_angstrom": 3.32, "mean_angstrom": 4.01, "film_atoms": 8, "film_atoms_near_the_least": 4, "near_means_within_angstrom": 0.35}}, "in_the_top_angstrom_of_a_cell_of_the_bare_face": "3 O, 3 Li and 1 P", "area_angstrom2": 87.5, "film_principal_strains": [-0.0153, -0.0464], "angle_as_laid_between_film_shortest_in_plane_bond_and_face_shortest_repeat_degrees": 0.0, "k_mesh": [4, 2, 1], "electron_barrier_with_HSE06_edges_eV": 2.64, "ceramic_HSE06_gap_on_its_mesh_eV": 8.09, "barrier_range_over_the_middle_atoms_eV": 0.4, "barrier_definition": "The bulk's HSE06 conduction edge, lined up on the electrostatic potential at the slab's middle atoms, less the slab's r²SCAN+rVV10 Fermi level. The range is the span of those atoms' line-ups. That span is between single sites of a thin, relaxed slab, and isn't the mean's error. In 173 test designs the innermost atoms alone moved the mean by at most about 0.25 eV.", "bulk_HSE06_and_r2SCAN_edges_seconds_on_16_CPUs": 37, "crystals": ["Li₃PO₄ is indexed in Pmn21, with a = 6.056 Å, b = 5.193 Å, c = 4.814 Å, as DFT relaxed it. It started from the Crystallography Open Database's entry 9012500, which PET-MAD relaxed first."], "structure_relaxed_by_PET_MAD": {"cell_angstrom": [[0.0, 6.056, 0.0], [-14.442, 0.0, 0.0], [0.0, 0.0, 30.925]], "elements": ["Li", "Li", "Li", "Li", "Li", "Li", "O", "O", "O", "O", "O", "O", "O", "O", "O", "P", "P", "P", "Li", "Li", "Li", "O", "O", "O", "O", "O", "O", "Li", "Li", "Li", "P", "P", "P", "O", "O", "O", "O", "O", "O", "O", "O", "O", "Li", "Li", "Li", "Li", "Li", "Li", "Li", "Li", "Li", "Li", "Li", "Li", "O", "O", "O", "O", "O", "O", "O", "O", "O", "P", "P", "P", "Li", "Li", "Li", "O", "O", "O", "O", "O", "O", "Li", "Li", "Li", "P", "P", "P", "O", "O", "O", "O", "O", "O", "O", "O", "O", "Li", "Li", "Li", "Li", "Li", "Li", "Y", "Y", "Y", "Y", "Y", "Y", "Y", "Y", "Y", "Y", "Y", "Y", "Y", "Y", "Y", "Y", "Y", "Y", "Y", "Y", "Y", "Y", "Y", "Y", "Y", "Y", "Y", "Y", "Y", "Y", "Y", "Y"], "positions_angstrom": [[-9.55, 1.494, 5.554], [-4.736, 1.494, 5.554], [-14.364, 1.494, 5.554], [-9.55, 4.559, 5.559], [-4.736, 4.559, 5.559], [-14.364, 4.559, 5.559], [-7.692, 1.28, 5.5], [-2.878, 1.28, 5.5], [-12.506, 1.28, 5.5], [-7.691, 4.775, 5.501], [-2.877, 4.775, 5.501], [-12.505, 4.775, 5.501], [-5.634, 0.001, 6.161], [-0.82, 0.001, 6.161], [-10.448, 0.001, 6.161], [-7.188, 6.056, 6.186], [-2.374, 6.056, 6.186], [-12.002, 6.056, 6.186], [-7.221, 3.028, 6.254], [-2.407, 3.028, 6.254], [-12.035, 3.028, 6.254], [-5.253, 3.028, 6.551], [-0.439, 3.028, 6.551], [-10.067, 3.028, 6.551], [-7.653, 6.055, 7.674], [-2.839, 6.055, 7.674], [-12.467, 6.055, 7.674], [-9.625, 6.056, 7.948], [-4.811, 6.056, 7.948], [-14.439, 6.056, 7.948], [-9.577, 3.028, 8.024], [-4.763, 3.028, 8.024], [-14.391, 3.028, 8.024], [-8.04, 3.029, 8.049], [-3.226, 3.029, 8.049], [-12.854, 3.029, 8.049], [-5.282, 1.761, 8.741], [-0.468, 1.761, 8.741], [-10.096, 1.761, 8.741], [-5.282, 4.295, 8.741], [-0.468, 4.295, 8.741], [-10.096, 4.295, 8.741], [-7.213, 1.497, 8.813], [-2.399, 1.497, 8.813], [-12.027, 1.497, 8.813], [-7.213, 4.559, 8.813], [-2.399, 4.559, 8.813], [-12.027, 4.559, 8.813], [-9.608, 1.528, 10.562], [-4.815, 1.546, 10.597], [-14.447, 1.532, 10.596], [-9.611, 4.545, 10.557], [-4.804, 4.534, 10.596], [-14.454, 4.524, 10.597], [-7.664, 1.285, 10.704], [-2.877, 1.249, 10.728], [-12.514, 1.279, 10.704], [-7.662, 4.798, 10.674], [-2.854, 4.757, 10.731], [-12.509, 4.789, 10.7], [-5.617, 0.013, 11.424], [-0.813, 0.001, 11.442], [-10.443, 0.012, 11.383], [-7.16, 0.005, 11.397], [-2.355, -0.019, 11.434], [-11.983, 0.006, 11.395], [-7.2, 3.052, 11.434], [-2.433, 2.984, 11.511], [-12.034, 3.04, 11.441], [-5.282, 3.072, 11.898], [-0.488, 3.028, 11.904], [-10.084, 3.023, 11.737], [-7.672, -0.019, 12.859], [-2.851, -0.039, 12.906], [-12.462, 0.005, 12.872], [-9.612, 0.013, 13.167], [-4.806, 0.056, 13.17], [-14.382, 0.018, 13.174], [-9.551, 3.106, 13.173], [-4.777, 3.037, 13.35], [-14.37, 3.043, 13.333], [-8.014, 3.099, 13.183], [-3.247, 2.878, 13.338], [-12.833, 3.062, 13.299], [-5.448, 1.858, 14.123], [-0.344, 1.771, 14.13], [-10.014, 1.844, 13.988], [-5.132, 4.357, 14.114], [-0.465, 4.299, 14.104], [-10.086, 4.342, 13.903], [-7.366, 1.471, 13.902], [-2.294, 1.368, 14.076], [-11.915, 1.468, 13.92], [-7.142, 4.6, 14.009], [-2.41, 4.459, 13.922], [-11.966, 4.578, 13.966], [-4.517, 4.96, 16.506], [-2.669, 8.069, 17.186], [-8.056, 5.271, 17.117], [-6.061, 8.028, 16.527], [-11.682, 5.288, 17.131], [-9.867, 8.211, 16.336], [-15.178, 4.948, 16.536], [-13.687, 8.04, 16.526], [-6.144, 5.955, 19.648], [-4.508, 8.974, 19.662], [-9.856, 5.947, 19.775], [-8.063, 8.903, 19.512], [-13.568, 5.951, 19.669], [-11.667, 8.899, 19.496], [-2.636, 5.837, 19.603], [-15.213, 8.963, 19.648], [-4.439, 4.925, 22.583], [-2.634, 7.953, 22.583], [-8.05, 4.925, 22.583], [-6.244, 7.953, 22.583], [-11.66, 4.925, 22.583], [-9.855, 7.953, 22.583], [-15.271, 4.925, 22.583], [-13.466, 7.953, 22.583], [-6.244, 5.934, 25.425], [-4.439, 8.962, 25.425], [-9.855, 5.934, 25.425], [-8.05, 8.962, 25.425], [-13.466, 5.934, 25.425], [-11.66, 8.962, 25.425], [-2.634, 5.934, 25.425], [-15.271, 8.962, 25.425]]}, "structure_relaxed_by_DFT": {"cell_angstrom": [[0.0, 6.056, 0.0], [-14.442, 0.0, 0.0], [0.0, 0.0, 30.925]], "elements": ["Li", "Li", "Li", "Li", "Li", "Li", "O", "O", "O", "O", "O", "O", "O", "O", "O", "P", "P", "P", "Li", "Li", "Li", "O", "O", "O", "O", "O", "O", "Li", "Li", "Li", "P", "P", "P", "O", "O", "O", "O", "O", "O", "O", "O", "O", "Li", "Li", "Li", "Li", "Li", "Li", "Li", "Li", "Li", "Li", "Li", "Li", "O", "O", "O", "O", "O", "O", "O", "O", "O", "P", "P", "P", "Li", "Li", "Li", "O", "O", "O", "O", "O", "O", "Li", "Li", "Li", "P", "P", "P", "O", "O", "O", "O", "O", "O", "O", "O", "O", "Li", "Li", "Li", "Li", "Li", "Li", "Y", "Y", "Y", "Y", "Y", "Y", "Y", "Y", "Y", "Y", "Y", "Y", "Y", "Y", "Y", "Y", "Y", "Y", "Y", "Y", "Y", "Y", "Y", "Y", "Y", "Y", "Y", "Y", "Y", "Y", "Y", "Y"], "positions_angstrom": [[-9.55, 1.494, 5.554], [-4.736, 1.494, 5.554], [-14.364, 1.494, 5.554], [-9.55, 4.559, 5.559], [-4.736, 4.559, 5.559], [-14.364, 4.559, 5.559], [-7.692, 1.28, 5.5], [-2.878, 1.28, 5.5], [-12.506, 1.28, 5.5], [-7.691, 4.775, 5.501], [-2.877, 4.775, 5.501], [-12.505, 4.775, 5.501], [-5.634, 0.001, 6.161], [-0.82, 0.001, 6.161], [-10.448, 0.001, 6.161], [-7.188, 6.056, 6.186], [-2.374, 6.056, 6.186], [-12.002, 6.056, 6.186], [-7.221, 3.028, 6.254], [-2.407, 3.028, 6.254], [-12.035, 3.028, 6.254], [-5.253, 3.028, 6.551], [-0.439, 3.028, 6.551], [-10.067, 3.028, 6.551], [-7.653, 6.055, 7.674], [-2.839, 6.055, 7.674], [-12.467, 6.055, 7.674], [-9.625, 6.056, 7.948], [-4.811, 6.056, 7.948], [-14.439, 6.056, 7.948], [-9.577, 3.028, 8.024], [-4.763, 3.028, 8.024], [-14.391, 3.028, 8.024], [-8.04, 3.029, 8.049], [-3.226, 3.029, 8.049], [-12.854, 3.029, 8.049], [-5.282, 1.761, 8.741], [-0.468, 1.761, 8.741], [-10.096, 1.761, 8.741], [-5.282, 4.295, 8.741], [-0.468, 4.295, 8.741], [-10.096, 4.295, 8.741], [-7.213, 1.497, 8.813], [-2.399, 1.497, 8.813], [-12.027, 1.497, 8.813], [-7.213, 4.559, 8.813], [-2.399, 4.559, 8.813], [-12.027, 4.559, 8.813], [-9.611, 1.547, 10.596], [-4.812, 1.569, 10.629], [-14.444, 1.55, 10.629], [-9.612, 4.555, 10.589], [-4.803, 4.551, 10.629], [-14.452, 4.532, 10.627], [-7.67, 1.297, 10.677], [-2.874, 1.265, 10.68], [-12.51, 1.3, 10.671], [-7.665, 4.816, 10.648], [-2.857, 4.78, 10.696], [-12.515, 4.815, 10.665], [-5.623, 0.033, 11.412], [-0.815, 0.015, 11.42], [-10.45, 0.025, 11.366], [-7.168, 0.021, 11.388], [-2.359, 0.003, 11.41], [-11.992, 0.026, 11.379], [-7.206, 3.07, 11.456], [-2.426, 3.002, 11.511], [-12.032, 3.07, 11.459], [-5.288, 3.09, 11.865], [-0.497, 3.036, 11.869], [-10.091, 3.043, 11.731], [-7.692, -0.002, 12.839], [-2.869, 0.002, 12.869], [-12.486, 0.034, 12.843], [-9.629, 0.021, 13.196], [-4.812, 0.098, 13.211], [-14.396, 0.026, 13.22], [-9.576, 3.124, 13.183], [-4.776, 3.055, 13.324], [-14.38, 3.068, 13.309], [-8.035, 3.119, 13.178], [-3.244, 2.9, 13.287], [-12.842, 3.116, 13.248], [-5.454, 1.878, 14.081], [-0.328, 1.787, 14.098], [-10.045, 1.848, 13.97], [-5.116, 4.381, 14.074], [-0.513, 4.31, 14.062], [-10.12, 4.354, 13.907], [-7.368, 1.498, 13.885], [-2.31, 1.411, 14.09], [-11.964, 1.506, 13.907], [-7.151, 4.618, 14.053], [-2.46, 4.519, 13.908], [-12.019, 4.638, 14.031], [-4.568, 4.849, 16.447], [-2.709, 7.904, 17.226], [-8.075, 5.219, 17.156], [-6.055, 7.957, 16.52], [-11.733, 5.23, 17.167], [-9.897, 8.143, 16.324], [-15.222, 4.819, 16.508], [-13.772, 7.902, 16.485], [-6.157, 5.895, 19.689], [-4.524, 8.933, 19.712], [-9.887, 5.895, 19.847], [-8.097, 8.83, 19.488], [-13.613, 5.883, 19.707], [-11.69, 8.822, 19.458], [-2.668, 5.779, 19.71], [-15.255, 8.902, 19.678], [-4.464, 4.893, 22.576], [-2.659, 7.921, 22.576], [-8.075, 4.893, 22.576], [-6.269, 7.921, 22.576], [-11.685, 4.893, 22.576], [-9.88, 7.921, 22.576], [-15.296, 4.893, 22.576], [-13.49, 7.921, 22.576], [-6.269, 5.902, 25.418], [-4.464, 8.93, 25.418], [-9.88, 5.902, 25.418], [-8.075, 8.93, 25.418], [-13.491, 5.902, 25.418], [-11.685, 8.93, 25.418], [-2.659, 5.902, 25.418], [-15.296, 8.93, 25.418]]}, "notes_on_the_results": {"warnings": ["By PET-MAD's energies of known phases, these two would react, by 0.79 eV an atom. This is their contact before any new phase has grown."]}, "run_times": ["search of a film's placings with PET-MAD (128 atoms): 69 s on 16 vCPUs (Intel Xeon).", "r²SCAN+rVV10 relaxation of a slab, 5 runs (32 to 128 atoms): 20 to 479 s each on 16 vCPUs (Intel Xeon).", "r²SCAN+rVV10 levels of a slab (128 atoms): 92 s on 16 vCPUs (Intel Xeon)."]}